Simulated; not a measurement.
{"formula": "Pb5V3O12Cl", "space_group": "P6_3/m", "property": "spin–orbit splittings at the band edges", "method": {"name": "r²SCAN with spin–orbit coupling", "program": "dft", "known_error": "In our tests on 11 semiconductors with no atom heavier than tellurium, r²SCAN's split-off energies were typically 5% under the measured ones (in Carrier and Wei, arXiv:cond-mat/0403409), while its gaps are usually too narrow, and its spin splittings have had only one test against measurement (Sakano et al., arXiv:1205.3005)."}, "notes": ["The bands, and so the gap, were made self-consistent with spin–orbit coupling, with no atom moved.", "The crystal has an inversion, which with time reversal keeps every level twofold, so no band's spins are split.", "Coordinates of k are in the reciprocal axes of the conventional cell.", "The remaining notes are on the crystal's structure and ground state.", "In our tests on thirteen oxides of pentavalent V, the gap in r²SCAN was from 13% narrower than the measured one to 30% wider, and more often wider.", "With spin–orbit coupling a gap in r²SCAN is usually too narrow, so it needn't be nearer the real one than the gap without."], "caution": "The crystal's structure or ground state is in some doubt; see the notes after the results.", "values": {"r²SCAN_gap_without_the_coupling_eV": 3.02, "r²SCAN_gap_with_the_coupling_eV": 2.87, "valence_top_at": "near k = (0, 0, 0.42)", "conduction_bottom_at": "M", "valence_spin_splitting_meV": 0, "valence_spin_splitting_coefficient_α_eV_Å": 0, "conduction_spin_splitting_meV": 0, "conduction_spin_splitting_coefficient_α_eV_Å": 0}, "measured": ["Measured: band gap 2.99 eV (powder, diffuse reflectance)."], "structure": {"cell": {"a": 10.443, "c": 7.264}, "sites": [["Pb", "4f", "1/3", "2/3", 0.0091], ["Pb", "6h", 0.2613, 0.0256, 0.25], ["V", "6h", 0.4132, 0.3858, 0.25], ["O", "6h", 0.1602, 0.656, 0.25], ["O", "6h", 0.5176, 0.1224, 0.25], ["O", "12i", 0.0877, 0.3591, 0.5634], ["Cl", "2b", 0, 0, 0]], "relaxed_in": "r²SCAN", "starting_structure": "a measured one from the Crystallography Open Database"}, "ground_state": {"method": "r²SCAN", "program": "dft", "energy_above_hull_meV_per_atom": 0, "magnetic_order": "none"}, "notes_on_the_results": {"notes": ["Without the coupling, neither edge is a threefold level that lies clear of the other bands, so no split-off energy is given.", "The remaining notes are on the crystal's structure and ground state.", "The ground state's band edges weren't searched for again with spin–orbit coupling, so its gap with that may be too wide."]}, "run_times": {"this_property": ["r²SCAN+SOC single point with band energies (42 atoms, 36 k-points, with a search for the band edges over many further k-points): 65 s on 16 vCPUs (AMD EPYC)."]}}